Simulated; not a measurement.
{"formula": "CrGeS3", "space_group": "R-3", "property": "magnetocrystalline anisotropy and orbital moments", "method": {"name": "r²SCAN with spin–orbit coupling, in the projected form, by second variation", "program": "dft", "known_error": "On insulators with first-row d³ or high-spin d⁵ ions in our tests, it missed the measured anisotropy by up to 0.35 meV per magnetic atom. On eight of those in the DFT code, second variation missed by up to 0.13 meV, which was half of that crystal's measured value, and gave the wrong sign for one with a tiny anisotropy. r²SCAN has no unique form for spins that can tilt. On 60 random magnets with small cells, in the DFT code but with older PAW data and coarser k-meshes, the spin–orbit part in its multicollinear form, which we trust less, differed from the projected form's by a median of 21%, and had the other sign for 6. In the projected form, second variation came within 10% of self-consistent runs for 56 of the 58 of those that had both."}, "notes": ["The anisotropy is for 0 K, and includes the dipolar energy. We haven't tested the orbital moments against measurements.", "The remaining notes are on the crystal's structure and ground state.", "Without a U, the gap in r²SCAN+rVV10 of a compound with moments on an open d shell can be several times too narrow.", "r²SCAN+rVV10 can choose the wrong magnetic order, or give one to a crystal that really has none."], "caution": "Some of these results are doubtful; see the notes after them.", "structure": {"cell": {"a": 5.987, "c": 18.722}, "sites": [["Cr", "6c", 0, 0, 0.1661], ["Ge", "6c", 0, 0, 0.4384], ["S", "18f", 0.0021, 0.3677, 0.4175]], "relaxed_in": "r²SCAN+rVV10", "starting_structure": "a calculated one from the Alexandria database"}, "values": {"anisotropy_constant_MJ_per_m3": 0.016, "anisotropy_energy_meV_per_magnetic_atom": 0.0094, "easy_axis": "c", "direction_is_clear_of_the_known_error": false, "orbital_moments_μB": {"spins along c": {"Cr": -0.017}, "spins along a": {"Cr": -0.015}}}, "ground_state": {"method": "r²SCAN+rVV10", "program": "dft", "energy_above_hull_meV_per_atom": 30, "magnetic_order": "antiferromagnetic"}, "notes_on_the_results": {"notes": ["In the calculated order, spins are opposed in all of the Cr–Cr pairs at 3.46 Å. The real crystal's pattern can be another.", "Spin–orbit coupling is added to the collinear state by second variation. In r²SCAN the spin moments within atomic spheres are Cr ±2.74 μB. Without spin–orbit coupling, and on a rough k-mesh, the gap is about 1.9 eV.", "The easy axis comes out as c. Spins at right angles to it, along a, cost 0.0094 meV per magnetic atom more, so K = 0.0155 MJ/m³, to within about 0.0065 from the k-points and their smearing. K is less than semilocal functionals usually miss by in an insulator, so which direction is easier isn't settled.", "In meV per magnetic atom, the energy along a less that along c is made of −0.0106 from spin–orbit coupling in second variation and +0.0200 from the dipolar fields between the atoms (without a sample's shape). Half the change in each element's spin–orbit energy is Cr −0.0174, Ge −0.0026, S +0.0096. That splits what two elements cause together equally between them, and would add up to the first part if second order were exact.", "Orbital moments are means over a site's atoms, projected on orthogonalised (Löwdin) atomic orbitals, in second variation, and positive where parallel to the atom's spin.", "The dipolar part is summed over the spin density of the run without spin–orbit coupling. It leaves out each atom's field on itself, taking an atom to be all the points that lie nearest to it. With touching spheres as the atoms, it would be +0.0174 meV per magnetic atom, in place of +0.0200.", "In its projected form, r²SCAN sees the spin density only along the direction that is being tested, so a tilt of the spins away from that direction has no exchange field.", "The finest k-mesh has 512 points, with a smearing of 0.05 eV. The directions are compared by their free energies at that smearing. The PAW data and the cutoff, of 528 eV, are the defaults of the DFT code."]}, "run_times": {"this_property": ["r²SCAN single point (10 atoms, 4×4×4 k-mesh, spin-polarised): 32 s on 4 vCPUs (Intel Xeon).", "NumPy and SciPy, dipolar sum over the spin density: 14 s on 4 vCPUs (Intel Xeon).", "r²SCAN single point with force-theorem magnetic anisotropy, continued from the converged state (10 atoms, 4×4×4 k-mesh, 8×8×8 k-mesh for the non-self-consistent bands, spin-polarised): 3.8 min on 4 vCPUs (Intel Xeon).", "Together these used 18 vCPU-minutes."]}}